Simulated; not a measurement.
{"formula": "Rb3Hg2F9", "space_group": "P-3m1", "property": "magnetic ground state among collinear orders", "method": {"name": "r²SCAN", "program": "dft", "known_error": "On insulators without a U in our tests, it told rightly whether a magnet has a net moment or is an antiferromagnet in 124 of 135, missed measured ordered moments by 0.4 μB on average, and gave an order to 9 of 22 that really have none. Its competing phases and elements may have used any of our builds. Put on one zero, their energies agreed within 0.13 meV per atom in nine of ten, but about one magnetic run in fifty ended in another state."}, "notes": ["The moments are spins alone, and a site's is that within a sphere whose radius is about 0.4 of its atom's shortest bond.", "A label such as F1 counts that element's sites, in the structure's order.", "The values with spin–orbit coupling rest on a further run, with no atom moved and the spins started along c. All the others leave it out."], "caution": "Some of these results are doubtful; see the notes after them.", "values": {"magnetic_order": "antiferromagnetic", "kind_of_order_is_decided_in_this_method": false, "net_moment_μB_per_formula_unit": 0.0, "site_moments_μB": {"Hg": [0.23, -0.23], "F1": [0.12, -0.12, 0.0], "F2": [0.15, -0.15, 0.12, -0.12]}, "with_spin_orbit": {"sizes_of_spin_moments_μB": {"Hg": 0.23, "F": {"from": 0.0, "to": 0.15}}}, "without_it_on_the_same_k_points": {"sizes_of_spin_moments_μB": {"Hg": 0.23, "F": {"from": 0.0, "to": 0.16}}}, "list_of_orders": [{"order": "the ground state's order (spins opposed in 1/3 of the Hg–Hg pairs at 4.41 Å and 1/3 at 6.32 Å)", "energy_meV_per_magnetic_atom": -19.5}, {"order": "spins opposed in 1/3 of the Hg–Hg pairs at 4.41 Å and 2/3 at 6.32 Å", "energy_meV_per_magnetic_atom": -19.2}, {"order": "parallel spins", "energy_meV_per_magnetic_atom": 0}, {"order": "spins opposed in none of the Hg–Hg pairs at 4.41 Å and all at 6.32 Å", "energy_meV_per_magnetic_atom": 0.0}]}, "structure": {"cell": {"a": 6.165, "c": 7.827}, "sites": [["Rb", "1a", 0, 0, 0], ["Rb", "2d", "1/3", "2/3", 0.3697], ["Hg", "2d", "1/3", "2/3", 0.8349], ["F", "3e", 0.5, 0, 0], ["F", "6i", 0.1682, 0.8318, 0.6862]], "relaxed_in": "r²SCAN", "starting_structure": "a calculated one from the Alexandria database"}, "ground_state": {"method": "r²SCAN", "program": "dft", "energy_above_hull_meV_per_atom": 46}, "notes_on_the_results": {"notes": ["By their coarse meshes of k-points, the list's energies can be several meV off.", "The magnetic order is undecided, since the states that were compared may fill their orbitals differently. The values are for the one that ends lowest. Spins are opposed in 1/3 of the Hg–Hg pairs at 4.40 Å and in 2/3 at 6.17 Å. The spins form (100) layers 1.8 to 3.6 Å apart, two up and two down. The pairs that F bridges at over 140° are Hg–F–Hg at 4.40 Å (180°), 1/3 opposed.", "This is the lowest state found from nine collinear starts. The list's distances and energies, per Hg, are from rougher runs with fewer k-points, on the structure relaxed from parallel spins. With the two compared states relaxed and with the full k-points, this state lies 27 meV per Hg below parallel spins. The list leaves out further states, from +2.9 up.", "This order drops a symmetry axis through the Hg ions, whose partly filled d level can then take a filling of its orbitals that parallel spins may have missed. So its difference from parallel spins may not be a coupling of the spins, and the order is in doubt.", "In its magnetic order, a distortion strains the crystal by up to 1.8% and shifts atoms by up to 0.04 Å, which is averaged out in the structure that is given. Before that averaging, Hg has 6 F at 2.09 to 2.21 Å.", "In r²SCAN, a gap as narrow as this crystal's is often half the real one, or less."]}}